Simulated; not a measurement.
{"formula": "CaCuAl", "space_group": "P-62m", "property": "relaxed structure and formation energy", "method": {"name": "r²SCAN", "program": "dft", "known_error": "On alloys and other crystals with few anions or none in our tests, it missed measured formation enthalpies by 0.05 eV per atom and volumes by 1.5% on average. Its competing phases and elements may have used any of our builds. Put on one zero, their energies agreed within 0.13 meV per atom in nine of ten, but about one magnetic run in fifty ended in another state."}, "notes": ["A learned potential took the relaxation's first steps, and DFT finished it. No distortion of lower symmetry was looked for, except any that an order of spins or orbitals brings, so the crystal may be unstable against one.", "The hull is built from a list of measured and predicted phases of these elements, in the same method. Most of those were relaxed by a learned potential and then loosely by DFT, which in a few left the potential's cell as it was.", "In our tests the cohesive energies of 22 transition metals missed by 0.4 eV per atom on average, and a compound carries its elements' errors in proportion.", "The states at the Fermi level are averaged over about 0.1 eV.", "A label such as Cu1 counts that element's sites, in the structure's order.", "The formation energy is relative to fcc Ca, fcc Cu and fcc Al."], "values": {"formation_energy_eV_per_atom": -0.247, "energy_above_hull_meV_per_atom": 47, "cohesive_energy_eV_per_atom": 3.44, "band_gap_eV": 0.0, "states_at_fermi_level_per_eV_per_atom": 0.47, "unenhanced_sommerfeld_coefficient_mJ_per_K2_per_mol_of_atoms": 1.11, "density_g_per_cm3": 3.66, "volume_Å3_per_atom": 19.76, "magnetic_order": "none", "dimensions_of_bonding": 3, "is_polar": false, "nearest_neighbours_Å": {"Cu–Al": 2.63, "Ca–Cu": 2.92}, "neighbours": {"Ca": "5 Cu (1 at 2.92 and 4 at 2.97 Å) and 6 Al (2 at 3.25 and 4 at 3.28 Å)", "Cu1": "6 Al at 2.63 Å and 3 Ca at 2.92 Å", "Cu2": "3 Al at 2.78 Å and 6 Ca at 2.97 Å", "Al": "4 Cu (2 at 2.63 and 2 at 2.78 Å), 2 Al at 2.79 Å and 6 Ca (2 at 3.25 and 4 at 3.28 Å)"}, "shortest_distances_of_other_pairs_Å": {"Ca–Ca": 3.66}, "lowest_mixture_of_other_formulas": [{"formula": "Ca3Cu4Al2", "space_group": "C2/m", "share_of_atoms": 0.533, "formation_energy_eV_per_atom": -0.261, "structure_is_from": "Alexandria"}, {"formula": "CaCuAl2", "space_group": "Cmcm", "share_of_atoms": 0.385, "formation_energy_eV_per_atom": -0.362, "structure_is_by_analogy": true}, {"formula": "Ca8Al3", "space_group": "P-1", "share_of_atoms": 0.082, "formation_energy_eV_per_atom": -0.185, "structure_is_from": "the Materials Project"}], "energy_above_that_mixture_meV_per_atom": 47}, "structure": {"cell": {"a": 7.018, "c": 4.168}, "sites": [["Ca", "3f", 0.4156, 0, 0], ["Cu", "1a", 0, 0, 0], ["Cu", "2d", "1/3", "2/3", 0.5], ["Al", "3g", 0.7705, 0, 0.5]], "relaxed_in": "r²SCAN", "before_relaxation": {"source": "a calculated one from the Alexandria database", "space_group": "P-62m", "cell": {"a": 7.091, "c": 4.158}, "sites": [["Ca", "3f", 0.4156, 0, 0], ["Cu", "1a", 0, 0, 0], ["Cu", "2d", "1/3", "2/3", 0.5], ["Al", "3g", 0.7711, 0, 0.5]]}}, "notes_on_the_results": {"notes": ["Another structure of this formula, one built by analogy with a form of CaAuAl, in space group Pnma, lies 42 meV per atom below the crystal. That structure has a formation energy of −0.289 eV per atom and 19.7 Å³ per atom, and is listed with 12 atoms in its primitive cell. On its own mesh of k-points, that structure's gap is zero in r²SCAN.", "No lower state came from starting with parallel or opposed spins."]}, "run_times": {"relaxation_and_ground_state": ["The learned potential PET-MAD, first guess at the structure, which DFT may not use (9 atoms): 9 s on 4 vCPUs (AMD EPYC).", "r²SCAN single point, 11 runs: from 7 s (9 atoms, 324 k-points, light settings) to 50 s (9 atoms, 225 k-points, spin-polarised, light settings) on 4 vCPUs, summing to 4.5 min.", "r²SCAN single point, 3 runs (18 atoms, spin-polarised, light settings): from 14 s (180 k-points) to 49 s (162 k-points) on 16 vCPUs, summing to 89 s.", "r²SCAN relaxation (9 atoms, 243 k-points, 4 steps): 27 s on 4 vCPUs (Intel Xeon).", "r²SCAN relaxation (9 atoms, 588 k-points, 5 steps): 6 s on 16 vCPUs (AMD EPYC).", "r²SCAN single point with band energies (9 atoms, 360 k-points, bands at 134 k-points): 6 s on 16 vCPUs (AMD EPYC).", "Together these used 47 vCPU-minutes."]}}